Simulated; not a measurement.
{"formula": "InP5", "space_group": "Pmc2_1", "property": "refractive index and optical absorption", "method": {"name": "r²SCAN+rVV10 by independent particles, moved to HSE06's gap, without excitons, local fields, phonons or spin–orbit coupling", "program": "dft", "known_error": "In our tests on 54 crystals with direct gaps over 1.2 eV, it missed the refractive index measured below the gap by 3% on average, while Abbe numbers were about a quarter too high, and absorption near the edge was often only half the measured."}, "notes": ["Coordinates of k are in the reciprocal axes of the conventional cell."], "caution": "The crystal's structure or ground state is in some doubt; see the notes after the results.", "structure": {"cell": {"a": 6.447, "b": 6.603, "c": 11.988}, "sites": [["In", "2a", 0, 0.0239, 0], ["In", "2b", 0.5, 0.2455, 0.3318], ["P", "2a", 0, 0.3619, 0.2941], ["P", "2a", 0, 0.3121, 0.8195], ["P", "2a", 0, 0.3952, 0.1158], ["P", "2b", 0.5, 0.1421, 0.9793], ["P", "2b", 0.5, 0.3209, 0.8247], ["P", "2b", 0.5, 0.3847, 0.1066], ["P", "4c", 0.251, 0.394, 0.568], ["P", "4c", 0.2528, 0.1831, 0.7172]], "relaxed_in": "r²SCAN+rVV10", "starting_structure": "a guess, made by putting other elements into another crystal's structure, and relaxing or resizing it with learned potentials"}, "values": {"refractive_index_at_long_wavelengths": 4.06, "electronic_permittivity": 16.5, "refractive_index_at_589_nm": 4.66, "refractive_index_at_589_nm_by_polarisation": {"along a": 4.91, "along b": 4.73, "along c": 4.38}, "birefringence_at_long_wavelengths": 0.414, "birefringence_at_589_nm": 0.53, "abbe_number": null, "onset_of_direct_absorption_at_1_per_μm_eV": 1.2, "onset_above_band_gap_eV": 0.29, "onset_of_direct_absorption_at_10_per_μm_eV": 1.36, "direct_absorption_at_589_nm_per_μm": 37, "efficiency_of_an_ideal_solar_cell_0.5_μm_thick_by_direct_absorption_percent": 22.5}, "ground_state": {"method": "r²SCAN+rVV10", "program": "dft", "energy_above_hull_meV_per_atom": 103, "magnetic_order": "none"}, "notes_on_the_results": {"notes": ["Every transition is moved up by 0.29 eV, which makes the least direct gap 1.20 eV, as in HSE06. The band gap in HSE06 is 0.91 eV, and without phonons nothing is absorbed between the two.", "The transition across r²SCAN+rVV10's least direct gap, at a point near k = (0, 0.37, 0.09), is allowed: its Kane energy 2|p|²/m is 1.78 eV, as a mean over polarisations (0.00 along a, 5.1 along b and 0.19 along c).", "Some polarisation reaches 1 per μm at 1.20 eV, and at 1.31 eV all of them do, a spread of 0.11 eV. By axis, it is first reached at 1.31 eV along a, 1.20 eV along b and 1.26 eV along c.", "Up to 8 eV, the mean ε₂, smoothed by 0.1 eV, has a peak of 18 at 2.8 eV.", "Light of 589 nm lies above the direct gap, so the index there is the real part of a complex one, which we haven't tested and which can change fast with the wavelength. The mean index doesn't rise from 656 nm to 486, where it is 4.89 and 3.99, so it has no Abbe number.", "Sunlight (AM1.5G) offers 52.1 mA/cm² above the band gap of 0.91 eV, of which a film 500 nm thick on a mirror, with no reflection at its front, absorbs 39.9 by direct transitions. With only the radiative loss of a perfect absorber with that gap, a film's efficiency would be 22.5%.", "The onsets share the error of HSE06's gap. In our tests on 27 semiconductors to which it gave under 1 eV, HSE06 missed the measured gap by 0.2 eV on average.", "The remaining notes are on the crystal's structure and ground state.", "The crystal's strongest bonds, judged by their lengths, formed layers before its relaxation, and now form a three-dimensional network.", "At its size, the gap in r²SCAN+rVV10 is typically 20 to 40% too narrow, by our tests, and can be under half the real one."]}, "run_times": {"this_property": ["HSE06 single point with band energies (24 atoms, 32 k-points, bands at 6 k-points): 40 s on 32 vCPUs (AMD EPYC).", "r²SCAN+rVV10 single point with independent-particle optics (24 atoms, 64 k-points, 173 bands, k·p interpolation between the k-points): 45 s on 16 vCPUs (AMD EPYC).", "r²SCAN+rVV10 single point with independent-particle optics (24 atoms, 64 k-points, 1 k-point for the optics, 34 empty bands): 27 s on 16 vCPUs (AMD EPYC).", "Together these used 41 vCPU-minutes."]}}